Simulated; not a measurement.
{"formula": "V4MnAl", "space_group": "C2/m", "property": "altermagnetism and spin splitting", "method": {"name": "r²SCAN", "program": "dft", "known_error": "Its classing of a given order agreed with a second analysis for all 137 antiferromagnets in our tests, so it is as sure as the calculated order and structure."}, "notes": ["The remaining notes are on the crystal's structure and ground state.", "r²SCAN can give a metal moments that are too large, or that the real one lacks, and can choose the wrong order."], "structure": {"cell": {"a": 8.988, "b": 4.211, "c": 5.214, "beta": 124.98}, "sites": [["V", "4i", 0.3212, 0, 0.1526], ["V", "4i", 0.3396, 0, 0.658], ["Mn", "2a", 0, 0, 0], ["Al", "2c", 0, 0, 0.5]], "relaxed_in": "r²SCAN", "starting_structure": "a calculated one from the Alexandria database"}, "values": {"is_altermagnet": false, "largest_spin_moment_within_a_sphere_μB": 2.47}, "ground_state": {"method": "r²SCAN", "program": "dft", "energy_above_hull_meV_per_atom": 119, "magnetic_order": "antiferromagnetic"}, "notes_on_the_results": {"notes": ["In the calculated order, spins are opposed in all of the Mn–V1 pairs at 2.52 Å and in all of the V1–V2 pairs at 2.54 Å. An element's sites are numbered as they come in the structure. The real crystal's pattern can be another.", "It isn't an altermagnet, since a translation takes one spin's atoms to the other's, which makes the two spins' bands the same at every k-point. None of the orders that were searched is one."]}}